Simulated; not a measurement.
{"title": "Sn dissolved in OsAl", "series": ["Guests in OsAl, on the Al site", "Guests in OsAl, on the Os site", "Sn in intermetallic compounds, on a host atom's site"], "method": "Plane-wave PAW DFT in our DFT code, in a neutral periodic cell of the ideal crystal, of fixed size, at 0 K, with no zero-point energy or spin–orbit coupling. The learned potential PET-MAD-S 1.6 proposed starting structures, and gives none of the values. r²SCAN relaxed them with quicker settings: a 2×2×2 k-mesh, a smearing of 0.2 eV, coarser grids, larger cores for a host's late metals, and plane waves that fade out around 390 eV. r²SCAN's energies are single points at those structures, on a 5×5×5 mesh (interpolated from a coarser one) with that cutoff at 570 eV and a search for lower electronic and magnetic states, and are extrapolated from a smearing of 0.1 eV to none. PBEsol, RPBE and optB86b-vdW gave single points on the coarse mesh, with spin only where r²SCAN has moments and with those structures stretched to each one's own lattice, and take r²SCAN's correction for the mesh.", "definitions": "A solution energy is that of putting one guest atom in the crystal, and is positive where that costs energy. The guest comes from white (β) Sn. A removed host atom goes to a reservoir at either of two limits. Each is where the host meets that pure element (hexagonal close-packed Os; face-centred cubic Al) or, if that comes first, where the other element's vacancies cost nothing. Each method has its own limits, which are named as in r²SCAN. These are outer bounds, which ignore antisites, the host's other compounds and any that the guest would form. A relaxation volume is by how much the defect would swell a free crystal, from the cell's pressure. The strain energy is roughly what that swelling would take off the solution energy, and hasn't been taken off. A route's highest saddle includes the making of any vacancy, and so is its activation energy in equilibrium, along its easiest direction. Routes and sites that aren't listed aren't compared, and may be lower.", "known_errors": "These solution energies haven't been checked against measurements. In compounds, activation energies were on average 51% off the measured ones, and 9 of 10 were too high. That misses our mark for the values. In tests, a final mesh 1.6 times as dense moved 9 solution energies by 0.03 eV on average (0.9% of their size, and 0.06 eV at most). Cells of twice the size moved 15 solution energies by 0.05 eV on average (1.4% of their size, and 0.19 eV at most). VASP in our DFT code's place moved 9 solution energies by 0.01 eV on average (0.3% of their size, and 0.03 eV at most).", "doubts": ["Some of these results are doubtful; see the notes after them."], "host": {"name": "OsAl", "structure": "CsCl type", "space_group": "Pm-3m (221)", "r²SCAN lattice constants, Å": [2.998, 2.998, 2.998], "r²SCAN bulk modulus, GPa": 253, "supercell": "108 sites, at least 12.72 Å from their images", "formation energy, eV per atom": {"r²SCAN": -0.44, "PBEsol": -0.35, "RPBE": -0.36, "optB86b-vdW": -0.37}, "r²SCAN mean Bader charges, e": {"Os": -2.29, "Al": 2.29}, "r²SCAN chemical potentials, in eV from the pure elements'": {"Os-rich": {"Os": 0.0, "Al": -0.89}, "Al-rich": {"Os": -0.89, "Al": 0.0}}}, "sites": {"on the Os site": {"solution energy, eV": {"against pure Os": {"r²SCAN": 1.24, "PBEsol": 1.23, "RPBE": 1.37, "optB86b-vdW": 1.35}, "Os-rich": {"r²SCAN": 1.24, "PBEsol": 1.23, "RPBE": 1.37, "optB86b-vdW": 1.35}, "Al-rich": {"r²SCAN": 0.36, "PBEsol": 0.53, "RPBE": 0.65, "optB86b-vdW": 0.61}}, "agreement": "r²SCAN, PBEsol, RPBE and optB86b-vdW put its value against pure Os from 1.23 to 1.37 eV, a spread of 11% of r²SCAN's value.", "in r²SCAN": {"guest's nearest atoms' distances, Å": {"Al": [2.77, 2.77, 2.77, 2.77, 2.77, 2.77, 2.77, 2.77], "Os": [2.95, 2.95, 2.95, 2.95, 2.96, 2.96]}, "guest's Bader charge, e": -0.35, "guest's Bader volume, Å³": 19.3, "guest's moment, μB": 0.0, "relaxation volume, Å³": 8.2, "those distances in the perfect crystal, Å": {"Al": [2.6, 2.6, 2.6, 2.6, 2.6, 2.6, 2.6, 2.6], "Os": [3.0, 3.0, 3.0, 3.0, 3.0, 3.0]}, "guest's distance from the site, Å": 0.0, "largest move of a host atom, Å": 0.17, "strain energy of the fixed cell, eV": 0.04, "atoms around the guest (x y z from it, Å)": "Al 1.60 1.60 1.59; Al 1.60 -1.60 1.59; Al -1.60 -1.60 1.59; Al 1.60 1.60 -1.59; Al -1.60 1.60 1.59; Al -1.60 1.60 -1.59; Al 1.60 -1.60 -1.59; Al -1.60 -1.60 -1.59; Os 0.00 2.95 0.00; Os 0.00 -2.95 0.00; Os -2.95 0.00 0.00; Os 2.95 0.00 0.00; Os 0.00 0.00 -2.96; Os 0.00 0.00 2.96"}}, "on the Al site": {"solution energy, eV": {"against pure Al": {"r²SCAN": 1.92, "PBEsol": 1.8, "RPBE": 1.95, "optB86b-vdW": 1.93}, "Os-rich": {"r²SCAN": 1.03, "PBEsol": 1.09, "RPBE": 1.22, "optB86b-vdW": 1.19}, "Al-rich": {"r²SCAN": 1.92, "PBEsol": 1.8, "RPBE": 1.95, "optB86b-vdW": 1.93}}, "agreement": "r²SCAN, PBEsol, RPBE and optB86b-vdW put its value against pure Al from 1.80 to 1.95 eV, a spread of 8% of r²SCAN's value.", "in r²SCAN": {"guest's nearest atoms' distances, Å": {"Os": [2.65, 2.65, 2.65, 2.65, 2.65, 2.65, 2.65, 2.65], "Al": [3.03, 3.03, 3.03, 3.03, 3.03, 3.03]}, "guest's Bader charge, e": 0.87, "guest's Bader volume, Å³": 12.7, "guest's moment, μB": 0.0, "relaxation volume, Å³": 6.8, "those distances in the perfect crystal, Å": {"Os": [2.6, 2.6, 2.6, 2.6, 2.6, 2.6, 2.6, 2.6], "Al": [3.0, 3.0, 3.0, 3.0, 3.0, 3.0]}, "guest's distance from the site, Å": 0.0, "largest move of a host atom, Å": 0.06, "strain energy of the fixed cell, eV": 0.03, "atoms around the guest (x y z from it, Å)": "Os -1.53 1.53 1.53; Os 1.53 -1.53 -1.53; Os 1.53 1.53 1.53; Os -1.53 -1.53 -1.53; Os 1.53 1.53 -1.53; Os -1.53 -1.53 1.53; Os 1.53 -1.53 1.53; Os -1.53 1.53 -1.53; Al 0.00 0.00 3.03; Al 0.00 0.00 -3.03; Al 3.03 0.00 0.00; Al 0.00 -3.03 0.00; Al 0.00 3.03 0.00; Al -3.03 0.00 0.00"}}}, "compared": {"Os-rich": {"lowest of these sites": {"r²SCAN": "Al site", "PBEsol": "Al site", "RPBE": "Al site", "optB86b-vdW": "Al site"}, "each route's highest saddle over the guest on its lowest site, eV": {"by Os vacancies": {"r²SCAN": 4.52, "PBEsol": 4.48, "RPBE": 4.09, "optB86b-vdW": 4.28}, "by Al vacancies": {"r²SCAN": 6.0, "PBEsol": 5.93, "RPBE": 5.39, "optB86b-vdW": 5.58}}, "lowest of these routes": {"r²SCAN": "by Os vacancies", "PBEsol": "by Os vacancies", "RPBE": "by Os vacancies", "optB86b-vdW": "by Os vacancies"}}, "Al-rich": {"lowest of these sites": {"r²SCAN": "Os site", "PBEsol": "Os site", "RPBE": "Os site", "optB86b-vdW": "Os site"}, "each route's highest saddle over the guest on its lowest site, eV": {"by Os vacancies": {"r²SCAN": 3.43, "PBEsol": 3.64, "RPBE": 3.21, "optB86b-vdW": 3.39}, "by Al vacancies": {"r²SCAN": 8.44, "PBEsol": 7.91, "RPBE": 7.41, "optB86b-vdW": 7.63}}, "lowest of these routes": {"r²SCAN": "by Os vacancies", "PBEsol": "by Os vacancies", "RPBE": "by Os vacancies", "optB86b-vdW": "by Os vacancies"}}}, "notes_on_the_results": {"doubts": ["The route by Os vacancies has doubts, which its own record lists.", "The route by Al vacancies has doubts, which its own record lists."]}, "run_times": ["r²SCAN relaxation of the perfect supercell, in our DFT code (108 atoms): 31 s on 16 vCPUs (AMD EPYC).", "r²SCAN single points at the full cutoff, on the fine mesh with a search for lower electronic states, and on the coarse mesh, in our DFT code, 3 runs (108 atoms): 37 to 46 s each on one H100.", "single points in PBEsol, RPBE, optB86b-vdW, in our DFT code, 3 runs (108 atoms): 11 to 27 s each on one H100.", "relaxations of a reference crystal or molecule in each functional, in our DFT code, 8 runs (1 to 4 atoms): 6 to 42 s each on 8 vCPUs (AMD EPYC).", "a search for single sites' forms with the learned potential PET-MAD-S 1.6, which only proposes structures, 2 runs (108 atoms): 43 to 47 s each on 4 vCPUs (Intel Xeon).", "r²SCAN relaxations of one site, in our DFT code, 2 runs (108 atoms): 61 to 84 s each on 8 vCPUs (AMD EPYC 9755)."]}